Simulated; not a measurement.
{"material": "amorphous Co₆₁B₂₀P₁₉", "nominal_atomic_percent": {"B": 20.0, "Co": 61.0, "P": 19.0}, "how_its_cells_were_made": "The learned potential PET-OMat-S 1.0 cooled 4 melts of about 100 atoms (starting temperature 2400 to 2500 K) at 67 to 69 K/ps, with its pressure corrected to DFT's, to 45% of their starting temperature, and then to 300 K in a few ps. VASP, in r²SCAN at one k-point, with collinear spin from a ferromagnetic start, then relaxed each glass's atoms and volume at 0 K. So fast a quench leaves more disorder than a real glass has, and the composition may really crystallise or unmix.", "cell": "Number 2 of 4. One cell's values scatter about the glass's.", "atoms_in_the_cell": {"B": 20, "Co": 61, "P": 19}, "structure": {"method": "A learned potential's quench, relaxed in r²SCAN by VASP.", "cubic_cell_side_angstrom": 9.936, "positions_angstrom": {"B": [[7.49, 6.22, 6.59], [5.35, 5.27, 3.95], [0.56, 8.55, 6.32], [6.57, 4.53, 6.68], [0.47, 5.73, 4.45], [4.35, 0.33, 8.44], [0.45, 1.73, 5.66], [8.51, 3.84, 1.87], [8.04, 3.74, 4.8], [3.88, 0.0, 1.68], [1.14, 7.03, 7.11], [5.52, 8.54, 6.45], [8.64, 6.35, 7.9], [8.69, 2.94, 3.42], [6.44, 8.3, 9.53], [6.04, 8.66, 3.56], [5.46, 4.62, 9.61], [4.91, 6.04, 8.52], [3.79, 7.92, 6.49], [5.14, 4.6, 5.57]], "Co": [[5.66, 0.5, 2.6], [2.6, 2.77, 5.69], [2.14, 7.63, 5.38], [2.17, 1.14, 2.07], [7.06, 7.82, 5.27], [1.38, 5.18, 6.08], [6.07, 2.87, 5.64], [4.65, 7.74, 4.66], [9.24, 9.25, 4.79], [6.24, 0.19, 5.08], [4.03, 0.09, 6.41], [2.1, 8.8, 7.67], [8.65, 4.51, 6.68], [4.65, 8.22, 8.39], [9.51, 5.13, 0.67], [8.84, 5.3, 3.34], [1.55, 7.0, 9.64], [5.6, 6.62, 0.38], [0.55, 7.35, 3.21], [3.15, 3.52, 1.71], [8.08, 7.05, 9.84], [1.77, 0.22, 5.53], [4.23, 5.61, 2.39], [4.34, 3.5, 3.91], [4.65, 8.11, 2.14], [7.17, 7.84, 7.73], [0.5, 5.45, 8.23], [3.49, 5.58, 5.05], [1.42, 3.44, 9.6], [0.3, 1.35, 3.69], [7.3, 3.69, 0.3], [0.43, 3.22, 2.09], [2.97, 9.88, 9.76], [1.82, 5.1, 3.19], [5.42, 9.92, 0.23], [0.62, 2.88, 7.3], [9.77, 0.36, 7.01], [7.09, 2.81, 7.94], [3.04, 6.31, 7.5], [9.19, 9.37, 2.3], [9.27, 1.72, 9.24], [0.57, 9.42, 0.04], [0.27, 3.6, 4.72], [6.88, 5.38, 8.44], [5.38, 6.41, 6.6], [3.07, 2.01, 8.1], [4.73, 4.13, 7.61], [9.68, 7.98, 8.15], [2.24, 8.54, 1.74], [6.47, 6.67, 2.99], [7.0, 5.35, 4.94], [9.38, 6.85, 5.77], [3.49, 5.17, 9.71], [6.81, 3.93, 2.93], [8.07, 9.48, 9.51], [8.42, 1.86, 5.32], [6.26, 0.21, 7.83], [8.12, 1.79, 1.78], [7.0, 8.57, 1.59], [5.04, 2.71, 9.8], [3.55, 9.65, 3.73]], "P": [[9.88, 7.57, 1.04], [2.48, 4.15, 7.74], [2.88, 7.08, 3.32], [7.37, 5.57, 1.36], [8.38, 7.55, 3.59], [6.98, 1.47, 9.74], [0.18, 1.2, 1.23], [1.26, 0.89, 8.44], [9.03, 3.84, 8.78], [3.57, 7.5, 0.22], [5.12, 1.94, 7.31], [2.15, 2.88, 3.53], [1.71, 5.1, 1.06], [4.53, 1.47, 4.61], [7.78, 0.68, 3.58], [5.31, 2.65, 2.08], [1.33, 9.39, 3.58], [7.86, 9.54, 6.53], [3.04, 2.03, 0.3]]}}, "density": {"method": "The volume that VASP's r²SCAN gave after the learned potential's quench.", "known_error": "Against 31 measured amorphous metals it was 3% high on average, and its root-mean-square error in a change was 9%.", "g_per_cm3": 7.45}}